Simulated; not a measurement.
{"subject": "A step of wet etching: the Si–N bond of Si(OSiH₃)(NH₂)₂–NHSiH₃, attacked in water by HF with HCl, with 3 further water molecules", "context": "The cluster is a free molecule that stands for one site of silicon oxynitride, with no lattice to hold it. The etchant is met in HF–HCl cleans. Clusters and etchants are crossed systematically, so this needn't be a workable etch, and one step's rate isn't a film's etch rate.", "cluster_smiles": "N[Si:1](N)(O[SiH3])[NH:2][SiH3]", "etchant_smiles": "[FH:3].Cl", "numbered_atoms": "1 is the centre, 2 leaves it, and 3 or an atom like it attacks. Protons on N, O, S and halogens are free to move, so the names are of the starting forms.", "total_charge": 0, "method": {"search": "A learned potential (OrbMol-v2), with a correction for the solvent that we fitted to DFT, searched at random for the complexes, intermediates and saddles, with protons passing directly or by way of the other molecules. It kept only paths on which the named etchant breaks the named bond, though a water may bind the centre too, and which leave the cluster's other bonds whole. So an attack by another of the molecules, on another bond or on a capping group may be faster. Most of that search ran on a quicker network that we taught to copy the potential, which then refined the lowest. All structures are closed shells, so no path by way of radicals, or of the solid's own electrons and holes, was searched.", "structures_and_vibrations": "B3LYP-D4 in PySCF, in a C-PCM continuum of water with SMD's radii (but at least 2 Å for metals), then converged the lowest candidates, followed each saddle downhill to both its ends by relaxations in short steps, and gave the vibrations, by differences of its forces. Its basis is def2-SVP on H to F, and def2-TZVP on heavier atoms without the main groups' f functions, with diffuse functions on N, chalcogens and halogens. Every structure, vibration and energy here is from DFT or beyond. ", "energies": "Final energies are single points by PySCF, in the def2-TZVPD basis with density fitting, in SMD's continuum of water at 25 °C, with SMD18's radii for Br and I and at least 2 Å for each metal. Elements past Kr have def2's scalar-relativistic core potentials, and there is no other relativity, no spin–orbit coupling and no counterpoise correction. The second continuum is C-PCM, with 1.2 times the van der Waals radii (1.32 Å for H, and at least 2.4 Å for metals) and no surface tensions. The values in a vacuum are on the same structures. There most ions with two or more negative charges don't bind their last electrons, which only the basis holds in. CCSD(T) is a composite estimate of its basis limit in a vacuum, with ωB97M-V's solvation energy added: Hartree–Fock in quadruple zeta, MP2's correlation extrapolated from triple and quadruple zeta (both by PySCF), and Psi4's DLPNO-CCSD(T) less its local MP2 in triple zeta, with its normal cut-offs, but for a tight one on pairs and looser ones on triples. The bases are jun-cc-pV(n+d)Z for H, B to F and Al to Cl, cc-pwCVnZ for the d block, and aug-cc-pwCVnZ less its highest diffuse shell for the heavier p block, with core potentials from Cu on. The d block's outer cores and the heavier p block's d shells are correlated, and other cores are frozen. On 14 small reactions of ours, the local approximation was 0.014 eV (0.6% of their mean size) from canonical CCSD(T) on average, and at most 0.04 eV (3%), and bound every complex a little too weakly.", "charges_and_bond_orders": "Charges, Wiberg's bond orders (both in intrinsic atomic orbitals) and frontier levels are ωB97M-V's in SMD. Atoms are numbered by their lines in that point's own structure, and angles are in degrees.", "free_energies": "A free energy adds to each method's energy the zero-point and thermal terms of a rigid rotor and harmonic oscillator, with Grimme's free-rotor entropy for soft modes, at 1 mol/L. Each state is the lowest arrangement that was found for it, with no symmetry number or entropy of conformers, so values are for one bond. Changes of conformer and of hydrogen bonds, the moves of protons away from an intermediate's centre or within the reactants' and products' complexes, and a metal's uptake of water are all taken to be fast.", "barriers_and_rates": "The barrier is the largest rise in free energy along the path, from the separate reactants, their complex, or any intermediate that is reached before that rise's top. B3LYP-D4, with estimated thermal terms, judges which minima off the path are so reached. But where such a minimum seemed deep enough to raise the barrier, and its way in lay within about 30 kJ/mol of that top, ωB97M-V at 25 °C settles it for all methods. Every method's barrier is along the path that is lowest by ωB97M-V, which needn't be its own lowest. Rates are Eyring's, with no tunnelling or recrossing. The continuum is that of pure water at 25 °C at every temperature, which is a rough stand-in for a hot or concentrated bath, and its own entropy is counted in the energy. Bringing molecules together costs a gas's entropy here, so a barrier from the separate reactants probably grows too fast with temperature, by roughly 15 kJ/mol in 100 K, and these rates give no reliable activation energy."}, "known_errors": "These calculations missed their check against measurements, in every method. On 31 measured rates of molecules in water, ωB97M-V's barriers are 13 kJ/mol (17%) off on average, which is over a hundredfold in rate. It orders 49 of 53 clearly different pairs of molecules' rates rightly, but its differences are about as far off as the measured ones are large. Against 19 etch rates of Si, Ge and their compounds, each taken as one site's barrier, it's 27 kJ/mol (30%) off, and orders only 16 of 21 clear pairs rightly, so it doesn't predict selectivities. Its 22 activation energies are 30 kJ/mol (51%) too low on average. No molecule tested an oxidation, fluoride's attack on Si, or any bond of Si or Ge but Si–O, and nothing tested HfO₂, ZrO₂, a low-k film or any III–V compound but AlN. For Si–N bonds, ωB97M-V's barriers are 38 kJ/mol (40%) too low on average against six etch rates of silicon nitride, and they wrongly make it faster than silica in dilute HF. In our own tests, three new searches in place of the one, with an earlier and less thorough way of following them up, moved 102 barriers by 4 kJ/mol (6%) on average, 13 of them by over 10, and by at most 26. Converging and vibrating the structures again in a triple-zeta basis on every atom moved 21 smaller cases' barriers by 1.2 kJ/mol (1.4%) on average, and by at most 4. The forces leave out the grid's response. Adding it, on a finer grid, moved 34 structures' free energies by 0.3 kJ/mol on average (0.4% of a typical barrier), and by at most 3.", "separate_reactants": {"about": "The zero of every level is the cluster alone at 1 mol/L, and the etchant together with its waters at 1 mol/L, each in the continuum. That leaves out the coming together of Cl⁻, H₃O⁺ and HF from a dilute bath, whose free energy is +45 kJ/mol by ωB97M-V at 1 mol/L, from three waters round each.", "cluster": {"centre": "Si2", "centre's_charge": 1.8, "centre's_neighbours": [{"atoms": "Si2–N4", "group": "NH(Si), which leaves", "length_ang": 1.722, "bond_order": 0.75, "charge": -1.2, "hydrogen_bonds_accepted": 0}, {"atoms": "Si2–N1", "group": "NH₂", "length_ang": 1.71, "bond_order": 0.82, "charge": -1.06, "hydrogen_bonds_accepted": 0, "angle_from_the_leaving_atom": 120}, {"atoms": "Si2–N3", "group": "NH₂", "length_ang": 1.702, "bond_order": 0.84, "charge": -1.05, "hydrogen_bonds_accepted": 0, "angle_from_the_leaving_atom": 108}, {"atoms": "Si2–O6", "group": "O(Si)", "length_ang": 1.654, "bond_order": 0.67, "charge": -1.02, "hydrogen_bonds_accepted": 0, "angle_from_the_leaving_atom": 101}], "highest_filled_eV": -9.398, "lowest_empty_eV": 0.854}, "etchant_with_its_waters": {"molecules": "Cl⁻ + HF + H₃O⁺ + 2 H₂O", "highest_filled_eV": -9.801, "imaginary_modes_counted_as_real_per_cm": ["38i"]}}, "mechanism": "associative: the centre takes a new group, and the bond breaks afterwards", "lowest_path_found": [{"point": "the reactants' complex", "molecules": "Si₃H₁₂N₃O⁺ + HF + Cl⁻ + 3 H₂O", "free_energy_at_25_C_kJ_per_mol": {"ωB97M-V": -30.2, "PBE0-D3(BJ)": -35.6, "r²SCAN-D4": -31.4, "LC-ωPBE-D3(BJ)": -32.3, "ωB97M-V in C-PCM": -34.0}, "energy_without_thermal_terms_by_ωB97M-V_kJ_per_mol": -98.5, "centre": "Si2", "centre's_charge": 1.84, "centre's_neighbours": [{"atoms": "Si2–N6", "group": "NH(Si), which leaves", "length_ang": 1.688, "bond_order": 0.84, "charge": -1.19, "hydrogen_bonds_accepted": 0}, {"atoms": "Si2–N1", "group": "NH₂", "length_ang": 1.7, "bond_order": 0.84, "charge": -1.02, "hydrogen_bonds_accepted": 1, "angle_from_the_leaving_atom": 113}, {"atoms": "Si2–N3", "group": "NH₃", "length_ang": 1.823, "bond_order": 0.56, "charge": -0.81, "hydrogen_bonds_accepted": 0, "angle_from_the_leaving_atom": 111}, {"atoms": "Si2–O4", "group": "O(Si)", "length_ang": 1.616, "bond_order": 0.76, "charge": -1.0, "hydrogen_bonds_accepted": 0, "angle_from_the_leaving_atom": 108}], "imaginary_modes_counted_as_real_per_cm": ["5i"]}, {"point": "saddle 1", "what": "Between the two ends of its descents, Si2–F8 forms, H24 moves from O12 to O10, H25 moves from F8 to O11, H26 moves from O10 to N3 and H28 moves from O11 to O12.", "unstable_mode_per_cm": "192i", "that_mode_mostly_changes": ["Si2–F8", "F8–H25", "O11–H25"], "free_energy_at_25_C_kJ_per_mol": {"ωB97M-V": -12.2, "PBE0-D3(BJ)": -6.9, "r²SCAN-D4": -10.8, "LC-ωPBE-D3(BJ)": -9.4, "ωB97M-V in C-PCM": -11.8}, "energy_without_thermal_terms_by_ωB97M-V_kJ_per_mol": -94.0, "centre": "Si2", "centre's_charge": 1.8, "centre's_neighbours": [{"atoms": "Si2–N6", "group": "NH(Si), which leaves", "length_ang": 1.697, "bond_order": 0.82, "charge": -1.19, "hydrogen_bonds_accepted": 0}, {"atoms": "Si2–N1", "group": "NH₃", "length_ang": 1.868, "bond_order": 0.53, "charge": -0.78, "hydrogen_bonds_accepted": 0, "angle_from_the_leaving_atom": 99}, {"atoms": "Si2–N3", "group": "NH₂", "length_ang": 1.717, "bond_order": 0.81, "charge": -1.01, "hydrogen_bonds_accepted": 1, "angle_from_the_leaving_atom": 120}, {"atoms": "Si2–O4", "group": "O(Si)", "length_ang": 1.627, "bond_order": 0.74, "charge": -1.0, "hydrogen_bonds_accepted": 0, "angle_from_the_leaving_atom": 115}, {"atoms": "Si2–F8", "group": "F", "length_ang": 2.368, "bond_order": 0.14, "charge": -0.57, "hydrogen_bonds_accepted": 1, "angle_from_the_leaving_atom": 82}], "other_changing_bonds": [{"atoms": "F8–H25", "length_ang": 1.156, "bond_order": 0.39}, {"atoms": "O11–H25", "length_ang": 1.19, "bond_order": 0.44}, {"atoms": "O11–H28", "length_ang": 1.024, "bond_order": 0.66}, {"atoms": "O12–H28", "length_ang": 1.554, "bond_order": 0.18}]}, {"point": "intermediate 1", "what": "an adduct", "molecules": "Si₃H₁₃N₃OF⁺ + Cl⁻ + 3 H₂O", "free_energy_at_25_C_kJ_per_mol": {"ωB97M-V": -97.8, "PBE0-D3(BJ)": -90.4, "r²SCAN-D4": -91.8, "LC-ωPBE-D3(BJ)": -95.2, "ωB97M-V in C-PCM": -98.3}, "energy_without_thermal_terms_by_ωB97M-V_kJ_per_mol": -185.6, "centre": "Si2", "centre's_charge": 1.83, "centre's_neighbours": [{"atoms": "Si2–N6", "group": "NH(Si), which leaves", "length_ang": 1.711, "bond_order": 0.83, "charge": -1.17, "hydrogen_bonds_accepted": 0}, {"atoms": "Si2–N1", "group": "NH₃", "length_ang": 1.947, "bond_order": 0.46, "charge": -0.78, "hydrogen_bonds_accepted": 0, "angle_from_the_leaving_atom": 92}, {"atoms": "Si2–N3", "group": "NH₃", "length_ang": 1.85, "bond_order": 0.55, "charge": -0.8, "hydrogen_bonds_accepted": 0, "angle_from_the_leaving_atom": 119}, {"atoms": "Si2–O4", "group": "O(Si)", "length_ang": 1.652, "bond_order": 0.71, "charge": -1.01, "hydrogen_bonds_accepted": 0, "angle_from_the_leaving_atom": 127}, {"atoms": "Si2–F8", "group": "F", "length_ang": 1.713, "bond_order": 0.49, "charge": -0.62, "hydrogen_bonds_accepted": 0, "angle_from_the_leaving_atom": 91}], "imaginary_modes_counted_as_real_per_cm": ["36i"]}, {"point": "saddle 2", "what": "Between the two ends of its descents, Si2–O12 forms.", "unstable_mode_per_cm": "93i", "that_mode_mostly_changes": ["Si2–O12"], "free_energy_at_25_C_kJ_per_mol": {"ωB97M-V": -68.9, "PBE0-D3(BJ)": -56.5, "r²SCAN-D4": -61.4, "LC-ωPBE-D3(BJ)": -63.6, "ωB97M-V in C-PCM": -73.1}, "energy_without_thermal_terms_by_ωB97M-V_kJ_per_mol": -153.9, "centre": "Si2", "centre's_charge": 1.84, "centre's_neighbours": [{"atoms": "Si2–N6", "group": "NH(Si), which leaves", "length_ang": 1.737, "bond_order": 0.73, "charge": -1.2, "hydrogen_bonds_accepted": 0}, {"atoms": "Si2–N1", "group": "NH₃", "length_ang": 1.937, "bond_order": 0.47, "charge": -0.76, "hydrogen_bonds_accepted": 0, "angle_from_the_leaving_atom": 92}, {"atoms": "Si2–N3", "group": "NH₃", "length_ang": 1.935, "bond_order": 0.47, "charge": -0.75, "hydrogen_bonds_accepted": 0, "angle_from_the_leaving_atom": 92}, {"atoms": "Si2–O4", "group": "O(Si)", "length_ang": 1.647, "bond_order": 0.69, "charge": -1.02, "hydrogen_bonds_accepted": 0, "angle_from_the_leaving_atom": 107}, {"atoms": "Si2–F8", "group": "F", "length_ang": 1.656, "bond_order": 0.58, "charge": -0.6, "hydrogen_bonds_accepted": 0, "angle_from_the_leaving_atom": 146}, {"atoms": "Si2–O12", "group": "OH₂", "length_ang": 2.788, "bond_order": 0.09, "charge": -0.81, "hydrogen_bonds_accepted": 0, "angle_from_the_leaving_atom": 74}]}, {"point": "intermediate 2", "what": "an adduct", "molecules": "Si₃H₁₅N₃O₂F⁺ + Cl⁻ + 2 H₂O", "free_energy_at_25_C_kJ_per_mol": {"ωB97M-V": -100.7, "PBE0-D3(BJ)": -88.9, "r²SCAN-D4": -95.5, "LC-ωPBE-D3(BJ)": -99.2, "ωB97M-V in C-PCM": -106.3}, "energy_without_thermal_terms_by_ωB97M-V_kJ_per_mol": -193.3, "centre": "Si2", "centre's_charge": 1.79, "centre's_neighbours": [{"atoms": "Si2–N6", "group": "NH(Si), which leaves", "length_ang": 1.769, "bond_order": 0.67, "charge": -1.2, "hydrogen_bonds_accepted": 0}, {"atoms": "Si2–N1", "group": "NH₃", "length_ang": 1.955, "bond_order": 0.45, "charge": -0.75, "hydrogen_bonds_accepted": 0, "angle_from_the_leaving_atom": 93}, {"atoms": "Si2–N3", "group": "NH₃", "length_ang": 1.954, "bond_order": 0.45, "charge": -0.75, "hydrogen_bonds_accepted": 0, "angle_from_the_leaving_atom": 93}, {"atoms": "Si2–O4", "group": "O(Si)", "length_ang": 1.709, "bond_order": 0.59, "charge": -1.02, "hydrogen_bonds_accepted": 0, "angle_from_the_leaving_atom": 92}, {"atoms": "Si2–F8", "group": "F", "length_ang": 1.713, "bond_order": 0.5, "charge": -0.63, "hydrogen_bonds_accepted": 0, "angle_from_the_leaving_atom": 175}, {"atoms": "Si2–O12", "group": "OH₂", "length_ang": 1.891, "bond_order": 0.42, "charge": -0.7, "hydrogen_bonds_accepted": 0, "angle_from_the_leaving_atom": 89}]}, {"point": "saddle 3", "what": "Between the two ends of its descents, H24 moves from O10 to O11, H28 moves from O12 to O10 and H30 moves from O11 to N6.", "unstable_mode_per_cm": "786i", "that_mode_mostly_changes": ["O10–H24", "O11–H24"], "free_energy_at_25_C_kJ_per_mol": {"ωB97M-V": -67.4, "PBE0-D3(BJ)": -64.9, "r²SCAN-D4": -75.9, "LC-ωPBE-D3(BJ)": -71.4, "ωB97M-V in C-PCM": -70.5}, "energy_without_thermal_terms_by_ωB97M-V_kJ_per_mol": -161.3, "centre": "Si2", "centre's_charge": 1.79, "centre's_neighbours": [{"atoms": "Si2–N6", "group": "NH(Si), which leaves", "length_ang": 1.836, "bond_order": 0.59, "charge": -1.13, "hydrogen_bonds_accepted": 1}, {"atoms": "Si2–N1", "group": "NH₃", "length_ang": 1.962, "bond_order": 0.44, "charge": -0.75, "hydrogen_bonds_accepted": 0, "angle_from_the_leaving_atom": 91}, {"atoms": "Si2–N3", "group": "NH₃", "length_ang": 1.958, "bond_order": 0.45, "charge": -0.75, "hydrogen_bonds_accepted": 0, "angle_from_the_leaving_atom": 91}, {"atoms": "Si2–O4", "group": "O(Si)", "length_ang": 1.737, "bond_order": 0.56, "charge": -1.02, "hydrogen_bonds_accepted": 0, "angle_from_the_leaving_atom": 91}, {"atoms": "Si2–F8", "group": "F", "length_ang": 1.732, "bond_order": 0.48, "charge": -0.64, "hydrogen_bonds_accepted": 0, "angle_from_the_leaving_atom": 180}, {"atoms": "Si2–O12", "group": "OH", "length_ang": 1.762, "bond_order": 0.56, "charge": -0.88, "hydrogen_bonds_accepted": 1, "angle_from_the_leaving_atom": 92}], "other_changing_bonds": [{"atoms": "N6–H30", "length_ang": 1.55, "bond_order": 0.24}, {"atoms": "O10–H24", "length_ang": 1.239, "bond_order": 0.4}, {"atoms": "O10–H28", "length_ang": 1.021, "bond_order": 0.67}, {"atoms": "O11–H24", "length_ang": 1.19, "bond_order": 0.44}, {"atoms": "O11–H30", "length_ang": 1.07, "bond_order": 0.6}, {"atoms": "O12–H28", "length_ang": 1.559, "bond_order": 0.17}]}, {"point": "intermediate 3", "what": "an adduct", "molecules": "Si₃H₁₅N₃O₂F⁺ + Cl⁻ + 2 H₂O", "free_energy_at_25_C_kJ_per_mol": {"ωB97M-V": -134.4, "PBE0-D3(BJ)": -122.6, "r²SCAN-D4": -126.9, "LC-ωPBE-D3(BJ)": -135.6, "ωB97M-V in C-PCM": -138.1}, "energy_without_thermal_terms_by_ωB97M-V_kJ_per_mol": -235.4, "centre": "Si2", "centre's_charge": 1.81, "centre's_neighbours": [{"atoms": "Si2–N6", "group": "NH₂(Si), which leaves", "length_ang": 1.927, "bond_order": 0.48, "charge": -0.94, "hydrogen_bonds_accepted": 0}, {"atoms": "Si2–N1", "group": "NH₃", "length_ang": 1.957, "bond_order": 0.45, "charge": -0.75, "hydrogen_bonds_accepted": 0, "angle_from_the_leaving_atom": 89}, {"atoms": "Si2–N3", "group": "NH₃", "length_ang": 1.944, "bond_order": 0.47, "charge": -0.76, "hydrogen_bonds_accepted": 0, "angle_from_the_leaving_atom": 91}, {"atoms": "Si2–O4", "group": "O(Si)", "length_ang": 1.723, "bond_order": 0.57, "charge": -1.02, "hydrogen_bonds_accepted": 0, "angle_from_the_leaving_atom": 88}, {"atoms": "Si2–F8", "group": "F", "length_ang": 1.703, "bond_order": 0.51, "charge": -0.63, "hydrogen_bonds_accepted": 0, "angle_from_the_leaving_atom": 179}, {"atoms": "Si2–O12", "group": "OH", "length_ang": 1.733, "bond_order": 0.6, "charge": -0.9, "hydrogen_bonds_accepted": 1, "angle_from_the_leaving_atom": 88}]}, {"point": "saddle 4", "what": "Between the two ends of its descents, Si2–N6 breaks.", "unstable_mode_per_cm": "52i", "that_mode_mostly_changes": ["Si2–N6"], "free_energy_at_25_C_kJ_per_mol": {"ωB97M-V": -105.3, "PBE0-D3(BJ)": -90.6, "r²SCAN-D4": -99.7, "LC-ωPBE-D3(BJ)": -98.4, "ωB97M-V in C-PCM": -112.4}, "energy_without_thermal_terms_by_ωB97M-V_kJ_per_mol": -193.6, "centre": "Si2", "centre's_charge": 1.88, "centre's_neighbours": [{"atoms": "Si2–N6", "group": "NH₂(Si), which leaves", "length_ang": 2.979, "bond_order": 0.07, "charge": -1.01, "hydrogen_bonds_accepted": 0}, {"atoms": "Si2–N1", "group": "NH₃", "length_ang": 1.906, "bond_order": 0.5, "charge": -0.76, "hydrogen_bonds_accepted": 0, "angle_from_the_leaving_atom": 87}, {"atoms": "Si2–N3", "group": "NH₃", "length_ang": 1.918, "bond_order": 0.49, "charge": -0.76, "hydrogen_bonds_accepted": 0, "angle_from_the_leaving_atom": 80}, {"atoms": "Si2–O4", "group": "O(Si)", "length_ang": 1.647, "bond_order": 0.68, "charge": -1.02, "hydrogen_bonds_accepted": 0, "angle_from_the_leaving_atom": 174}, {"atoms": "Si2–F8", "group": "F", "length_ang": 1.653, "bond_order": 0.57, "charge": -0.6, "hydrogen_bonds_accepted": 0, "angle_from_the_leaving_atom": 72}, {"atoms": "Si2–O12", "group": "OH", "length_ang": 1.667, "bond_order": 0.71, "charge": -0.89, "hydrogen_bonds_accepted": 1, "angle_from_the_leaving_atom": 75}]}, {"point": "the products' complex", "molecules": "Si₂H₁₀N₂O₂F⁺ + SiH₅N + Cl⁻ + 2 H₂O", "free_energy_at_25_C_kJ_per_mol": {"ωB97M-V": -126.8, "PBE0-D3(BJ)": -118.4, "r²SCAN-D4": -125.9, "LC-ωPBE-D3(BJ)": -124.2, "ωB97M-V in C-PCM": -126.7}, "energy_without_thermal_terms_by_ωB97M-V_kJ_per_mol": -216.2, "centre": "Si2", "centre's_charge": 1.91, "centre's_neighbours": [{"atoms": "Si2–N6", "group": "NH₂(Si), which leaves", "length_ang": 3.919, "bond_order": 0, "charge": -0.99, "hydrogen_bonds_accepted": 1}, {"atoms": "Si2–N1", "group": "NH₃", "length_ang": 1.915, "bond_order": 0.48, "charge": -0.76, "hydrogen_bonds_accepted": 0}, {"atoms": "Si2–N3", "group": "NH₃", "length_ang": 1.951, "bond_order": 0.46, "charge": -0.76, "hydrogen_bonds_accepted": 0}, {"atoms": "Si2–O4", "group": "O(Si)", "length_ang": 1.629, "bond_order": 0.71, "charge": -1.02, "hydrogen_bonds_accepted": 0}, {"atoms": "Si2–F8", "group": "F", "length_ang": 1.636, "bond_order": 0.59, "charge": -0.6, "hydrogen_bonds_accepted": 0}, {"atoms": "Si2–O12", "group": "OH", "length_ang": 1.638, "bond_order": 0.76, "charge": -0.89, "hydrogen_bonds_accepted": 2}]}], "another_path": {"mechanism": "associative: the centre takes a new group, and the bond breaks afterwards", "points": ["the reactants' complex", {"point": "saddle 5", "what": "Between the two ends of its descents, Si2–F8 forms and H24 moves from F8 to O12.", "unstable_mode_per_cm": "146i", "that_mode_mostly_changes": ["Si2–F8", "F8–H24", "O12–H24"], "free_energy_at_25_C_kJ_per_mol": {"ωB97M-V": -10.2, "PBE0-D3(BJ)": -9.0, "r²SCAN-D4": -11.5, "LC-ωPBE-D3(BJ)": -8.5, "ωB97M-V in C-PCM": -10.9}, "energy_without_thermal_terms_by_ωB97M-V_kJ_per_mol": -90.1, "centre": "Si2", "centre's_charge": 1.82, "centre's_neighbours": [{"atoms": "Si2–N6", "group": "NH(Si), which leaves", "length_ang": 1.696, "bond_order": 0.82, "charge": -1.19, "hydrogen_bonds_accepted": 0}, {"atoms": "Si2–N1", "group": "NH₂", "length_ang": 1.71, "bond_order": 0.82, "charge": -1.0, "hydrogen_bonds_accepted": 1, "angle_from_the_leaving_atom": 126}, {"atoms": "Si2–N3", "group": "NH₃", "length_ang": 1.845, "bond_order": 0.55, "charge": -0.78, "hydrogen_bonds_accepted": 0, "angle_from_the_leaving_atom": 110}, {"atoms": "Si2–O4", "group": "O(Si)", "length_ang": 1.641, "bond_order": 0.7, "charge": -1.01, "hydrogen_bonds_accepted": 0, "angle_from_the_leaving_atom": 102}, {"atoms": "Si2–F8", "group": "F", "length_ang": 2.417, "bond_order": 0.13, "charge": -0.63, "hydrogen_bonds_accepted": 1, "angle_from_the_leaving_atom": 80}], "other_changing_bonds": [{"atoms": "F8–H24", "length_ang": 1.203, "bond_order": 0.35}, {"atoms": "O12–H24", "length_ang": 1.153, "bond_order": 0.48}]}, {"point": "intermediate 4", "what": "an adduct", "molecules": "Si₃H₁₂N₃OF + Cl⁻ + H₃O⁺ + 2 H₂O", "free_energy_at_25_C_kJ_per_mol": {"ωB97M-V": -47.8, "PBE0-D3(BJ)": -43.8, "r²SCAN-D4": -48.7, "LC-ωPBE-D3(BJ)": -46.9, "ωB97M-V in C-PCM": -48.4}, "energy_without_thermal_terms_by_ωB97M-V_kJ_per_mol": -134.7, "centre": "Si2", "centre's_charge": 1.79, "centre's_neighbours": [{"atoms": "Si2–N6", "group": "NH(Si), which leaves", "length_ang": 1.771, "bond_order": 0.68, "charge": -1.15, "hydrogen_bonds_accepted": 1}, {"atoms": "Si2–N1", "group": "NH₂", "length_ang": 1.707, "bond_order": 0.85, "charge": -1.04, "hydrogen_bonds_accepted": 0, "angle_from_the_leaving_atom": 125}, {"atoms": "Si2–N3", "group": "NH₃", "length_ang": 1.987, "bond_order": 0.43, "charge": -0.77, "hydrogen_bonds_accepted": 0, "angle_from_the_leaving_atom": 90}, {"atoms": "Si2–O4", "group": "O(Si)", "length_ang": 1.656, "bond_order": 0.67, "charge": -1.02, "hydrogen_bonds_accepted": 0, "angle_from_the_leaving_atom": 112}, {"atoms": "Si2–F8", "group": "F", "length_ang": 1.744, "bond_order": 0.45, "charge": -0.6, "hydrogen_bonds_accepted": 1, "angle_from_the_leaving_atom": 89}]}, {"point": "saddle 6", "what": "Between the two ends of its descents, H26 moves from O10 to N3 and H31 moves from O12 to O10.", "unstable_mode_per_cm": "443i", "that_mode_mostly_changes": ["O10–H31", "O12–H31"], "free_energy_at_25_C_kJ_per_mol": {"ωB97M-V": -41.9, "PBE0-D3(BJ)": -42.6, "r²SCAN-D4": -48.1, "LC-ωPBE-D3(BJ)": -41.6, "ωB97M-V in C-PCM": -40.9}, "energy_without_thermal_terms_by_ωB97M-V_kJ_per_mol": -132.0, "centre": "Si2", "centre's_charge": 1.8, "centre's_neighbours": [{"atoms": "Si2–N6", "group": "NH(Si), which leaves", "length_ang": 1.762, "bond_order": 0.71, "charge": -1.16, "hydrogen_bonds_accepted": 1}, {"atoms": "Si2–N1", "group": "NH₃", "length_ang": 1.972, "bond_order": 0.44, "charge": -0.77, "hydrogen_bonds_accepted": 0, "angle_from_the_leaving_atom": 90}, {"atoms": "Si2–N3", "group": "NH₂", "length_ang": 1.748, "bond_order": 0.76, "charge": -0.99, "hydrogen_bonds_accepted": 1, "angle_from_the_leaving_atom": 123}, {"atoms": "Si2–O4", "group": "O(Si)", "length_ang": 1.655, "bond_order": 0.69, "charge": -1.01, "hydrogen_bonds_accepted": 0, "angle_from_the_leaving_atom": 117}, {"atoms": "Si2–F8", "group": "F", "length_ang": 1.742, "bond_order": 0.45, "charge": -0.61, "hydrogen_bonds_accepted": 1, "angle_from_the_leaving_atom": 89}], "other_changing_bonds": [{"atoms": "O10–H31", "length_ang": 1.267, "bond_order": 0.37}, {"atoms": "O12–H31", "length_ang": 1.162, "bond_order": 0.47}]}, "intermediate 1", "saddle 2", "intermediate 2", "saddle 3", "intermediate 3", "saddle 4", "the products' complex"]}, "net_reaction": {"about": "That bond's reaction with the neutral reagent, between separate molecules in the continuum with no explicit water, each at 1 mol/L but for water, which is pure. Against eight measured equilibria, ωB97M-V's net reactions are 28 kJ/mol (109%) too favourable for the four in which HF replaces a borate's OH, and 6 (47%) off on average for the rest. Against the NBS tables (Wagman et al., J. Phys. Chem. Ref. Data 11, Suppl. 2, 1982), ωB97M-V in SMD hydrates a lone HF 14 kJ/mol (43%) too weakly, and a water 4 kJ/mol (16%) too strongly, which by itself makes the side with HF too high.", "smiles": "F + N[Si](N)(N[SiH3])O[SiH3] >> N[SiH3] + N[Si](N)(F)O[SiH3]", "free_energy_at_25_C_kJ_per_mol": {"ωB97M-V": -80.5, "PBE0-D3(BJ)": -75.7, "r²SCAN-D4": -84.8, "LC-ωPBE-D3(BJ)": -74.9, "CCSD(T)": -79.5, "ωB97M-V in C-PCM": -81.0}, "energy_without_thermal_terms_by_ωB97M-V_kJ_per_mol": -72.7}, "other_saddles_or_held_points": {"about": "These are the structures' own B3LYP-D4 energies, with no thermal terms, above the reactants' complex. None is on the paths above.", "list": [{"between": ["an adduct", "an adduct"], "is_a_saddle": true, "energy_kJ_per_mol": -16.8, "changing_bonds_ang": ["N–H 1.34", "F–H 1.35", "O–H 1.19", "O–H 1.06"]}, {"between": ["intermediate 3", "an adduct"], "is_a_saddle": true, "energy_kJ_per_mol": -15.4, "changing_bonds_ang": ["N–H 1.58", "O–H 1.21", "O–H 1.21", "O–H 1.06"]}, {"between": ["an adduct", "an adduct"], "is_a_saddle": true, "energy_kJ_per_mol": -11.3, "changing_bonds_ang": ["Si–F 2.32", "F–H 1.19", "O–H 1.17"]}, {"between": ["intermediate 2", "an adduct"], "is_a_saddle": true, "energy_kJ_per_mol": -7.3, "changing_bonds_ang": ["O–H 1.36", "O–H 1.10", "O–H 2.11"]}, {"between": ["intermediate 3", "an adduct"], "is_a_saddle": true, "energy_kJ_per_mol": -6.0, "changing_bonds_ang": ["Si–F 2.70"]}, {"between": ["intermediate 2", "an adduct"], "is_a_saddle": true, "energy_kJ_per_mol": -5.6, "changing_bonds_ang": ["Si–F 2.34", "F–H 1.26", "O–H 1.11"]}, {"between": ["an adduct", "an adduct"], "is_a_saddle": true, "energy_kJ_per_mol": -5.2, "changing_bonds_ang": ["F–H 1.41", "O–H 1.05", "O–H 1.20", "O–H 1.23"]}, {"between": ["the reactants' complex", "an adduct"], "is_a_saddle": true, "energy_kJ_per_mol": 14.9, "changing_bonds_ang": ["Si–O 2.54"]}]}, "starts_in_the_search": 9796, "series": ["Si–NHSiH₃, with NH₂ or OSiH₃ on the centre, in which what changes is the number of OSiH₃ groups on the centre", "Si(OSiH₃)(NH₂)₂–NHSiH₃ with each etchant"], "structures_ang": {"the separate cluster": ["N -0.035 -0.396 -2.389", "Si -0.227 -0.539 -0.695", "N -1.629 -1.474 -0.460", "N 1.040 -1.217 0.255", "Si 2.023 -0.392 1.412", "O -0.251 1.017 -0.133", "Si -1.161 2.187 0.565", "H -0.049 -1.234 -2.967", "H 0.623 0.284 -2.763", "H -2.465 -1.341 -1.025", "H -1.845 -1.887 0.443", "H 1.264 -2.199 0.098", "H 1.221 0.198 2.516", "H 2.969 -1.380 1.990", "H 2.813 0.718 0.814", "H -0.248 3.176 1.188", "H -2.047 1.609 1.606", "H -1.997 2.869 -0.455"], "the reactants' complex": ["N 1.697 0.333 -0.230", "Si 0.430 0.737 0.830", "N -0.815 -0.546 0.470", "O 0.664 0.590 2.422", "Si 1.562 0.289 3.774", "N -0.194 2.278 0.543", "Si -0.673 3.478 1.714", "F 0.651 -2.813 -0.129", "Cl -2.416 0.297 -2.162", "O 0.402 -2.692 -2.471", "O 0.651 -0.058 -2.913", "O -2.257 -2.763 -2.831", "H 2.077 -0.615 -0.195", "H 2.458 1.006 -0.332", "H -0.370 -1.480 0.322", "H -1.359 -0.323 -0.399", "H 1.558 1.504 4.617", "H 2.948 -0.054 3.379", "H 0.946 -0.841 4.505", "H -0.344 2.537 -0.434", "H 0.475 3.899 2.554", "H -1.730 2.960 2.618", "H -1.190 4.641 0.958", "H 0.547 -2.777 -1.225", "H -1.501 -0.647 1.228", "H 0.570 -1.732 -2.703", "H -0.573 -2.814 -2.653", "H -0.303 0.154 -2.794", "H 1.050 0.178 -2.042", "H -2.414 -1.799 -2.679", "H -2.546 -2.925 -3.742"], "saddle 1": ["N 0.309 -1.760 2.080", "Si 0.666 -0.454 0.793", "N -0.266 0.800 1.504", "O 2.286 -0.410 0.937", "Si 3.599 0.553 0.672", "N 0.087 -1.260 -0.583", "Si 0.620 -1.226 -2.228", "F 1.147 1.244 -0.786", "Cl -2.435 -2.954 0.967", "O -2.987 0.151 0.850", "O -0.649 2.463 -1.677", "O -2.739 0.954 -1.701", "H 0.349 -1.417 3.047", "H -0.637 -2.183 1.931", "H -0.177 1.734 1.110", "H -0.255 0.864 2.523", "H 3.328 1.946 1.096", "H 4.005 0.517 -0.750", "H 4.696 -0.002 1.501", "H -0.716 -1.874 -0.395", "H 2.094 -1.104 -2.300", "H 0.017 -0.147 -3.049", "H 0.214 -2.520 -2.838", "H -2.901 0.636 -0.768", "H 0.262 1.848 -1.221", "H -2.079 0.426 1.135", "H 0.981 -2.535 2.018", "H -1.495 1.886 -1.679", "H -2.946 -0.833 0.880", "H -0.832 3.227 -1.105", "H -3.543 1.429 -1.960"], "intermediate 1": ["N -0.779 -0.797 -1.150", "Si 0.355 -0.982 0.422", "N -0.267 0.665 0.989", "O 1.651 -0.880 -0.597", "Si 3.292 -0.811 -0.439", "N -0.465 -2.404 0.908", "Si -0.165 -3.342 2.339", "F 1.345 -1.028 1.819", "Cl 1.263 3.133 -0.364", "O -2.877 1.518 0.230", "O 0.069 1.472 -2.736", "O -1.785 3.832 -0.761", "H -1.781 -0.720 -0.947", "H -0.513 0.027 -1.727", "H -1.258 0.883 0.737", "H 0.299 1.446 0.578", "H 3.848 -0.640 -1.801", "H 3.701 0.336 0.406", "H 3.815 -2.068 0.149", "H 0.782 1.172 -3.320", "H -1.125 -4.476 2.306", "H -0.395 -2.573 3.587", "H 1.210 -3.897 2.387", "H -1.205 -2.768 0.309", "H -2.014 4.612 -0.233", "H -0.183 0.764 2.006", "H -2.553 2.367 -0.164", "H 0.520 2.023 -2.053", "H -3.300 1.045 -0.503", "H -0.668 -1.613 -1.761", "H -0.817 3.703 -0.616"], "saddle 2": ["N 0.823 -0.250 -1.408", "Si 0.537 0.115 0.473", "N -0.155 0.531 2.231", "O 1.984 0.866 0.700", "Si 2.858 2.233 0.469", "N 0.773 -1.554 0.892", "Si 2.281 -2.376 1.026", "F -0.532 1.259 -0.067", "Cl -1.631 -2.089 -2.536", "O -3.823 0.984 -0.198", "O -2.822 0.800 -2.752", "O -1.996 -1.050 0.438", "H 1.689 -0.773 -1.570", "H 0.877 0.600 -1.980", "H 0.459 0.175 2.970", "H -0.271 1.538 2.388", "H 2.279 3.352 1.253", "H 4.244 1.975 0.923", "H 2.866 2.602 -0.969", "H -0.025 -2.025 1.316", "H 3.084 -1.988 2.219", "H 3.116 -2.088 -0.170", "H 2.021 -3.835 1.110", "H -3.484 0.817 -3.460", "H -1.074 0.101 2.374", "H -3.565 1.844 0.167", "H -3.514 1.002 -1.137", "H 0.058 -0.830 -1.805", "H -2.467 -0.122 -2.757", "H -2.643 -0.322 0.296", "H -1.948 -1.491 -0.439"], "intermediate 2": ["N 0.515 -0.022 -1.454", "Si 0.314 0.088 0.487", "N -0.107 0.351 2.377", "O 1.932 0.594 0.706", "Si 2.764 1.993 0.732", "N 0.734 -1.614 0.724", "Si 2.317 -2.208 1.001", "F -0.249 1.689 0.252", "Cl -1.840 -2.392 -1.980", "O -3.239 1.345 -0.532", "O -3.309 0.195 -2.994", "O -1.498 -0.408 0.266", "H 1.485 -0.241 -1.696", "H 0.275 0.848 -1.938", "H 0.678 0.046 2.960", "H -0.301 1.327 2.620", "H 2.278 2.904 1.804", "H 4.191 1.679 0.996", "H 2.674 2.714 -0.566", "H 0.004 -2.320 0.671", "H 2.945 -1.716 2.259", "H 3.284 -1.922 -0.096", "H 2.220 -3.691 1.117", "H -4.192 -0.031 -3.324", "H -0.920 -0.198 2.669", "H -2.845 2.228 -0.607", "H -3.332 1.019 -1.465", "H -0.066 -0.770 -1.863", "H -2.896 -0.670 -2.756", "H -2.146 0.334 0.009", "H -1.671 -1.153 -0.381"], "saddle 3": ["N -0.883 -1.004 -1.657", "Si 0.224 -0.833 -0.046", "N 1.336 -0.755 1.563", "O 1.593 -0.493 -1.059", "Si 2.744 -1.352 -1.820", "N -0.158 0.959 0.072", "Si 0.853 2.109 -0.760", "F 0.573 -2.526 -0.155", "Cl -0.374 1.539 3.439", "O -2.839 0.387 2.009", "O -2.697 1.489 -0.130", "O -1.169 -1.244 0.953", "H -0.628 -0.325 -2.380", "H -0.790 -1.932 -2.080", "H 2.253 -0.337 1.380", "H 1.507 -1.685 1.956", "H 3.631 -0.399 -2.538", "H 3.582 -2.136 -0.873", "H 2.176 -2.295 -2.823", "H -0.257 1.244 1.058", "H 2.280 2.130 -0.352", "H 0.753 1.943 -2.229", "H 0.309 3.460 -0.436", "H -2.883 1.033 0.953", "H -1.877 -0.869 -1.453", "H -2.202 0.877 2.598", "H 0.888 -0.189 2.301", "H -2.246 -0.368 1.663", "H -2.824 2.452 -0.103", "H -1.644 1.311 -0.190", "H -1.233 -2.190 1.140"], "intermediate 3": ["N -0.854 -1.023 -1.691", "Si 0.213 -0.943 -0.053", "N 1.272 -0.859 1.576", "O 1.588 -0.490 -0.987", "Si 2.780 -1.233 -1.816", "N -0.208 0.932 0.095", "Si 0.860 2.098 -0.769", "F 0.577 -2.600 -0.204", "Cl 0.049 1.760 3.197", "O -2.734 0.433 2.327", "O -3.080 1.497 -0.206", "O -1.206 -1.282 0.883", "H -0.512 -0.416 -2.443", "H -0.849 -1.976 -2.068", "H 2.261 -0.661 1.401", "H 1.235 -1.756 2.069", "H 3.618 -0.183 -2.448", "H 3.642 -2.052 -0.922", "H 2.239 -2.115 -2.884", "H -0.201 1.211 1.101", "H 2.216 2.063 -0.195", "H 0.814 1.846 -2.221", "H 0.259 3.428 -0.498", "H -3.087 1.228 0.745", "H -1.837 -0.782 -1.532", "H -2.012 0.953 2.740", "H 0.940 -0.144 2.248", "H -2.233 -0.273 1.846", "H -3.225 2.455 -0.198", "H -1.197 1.107 -0.171", "H -1.325 -2.221 1.078"], "saddle 4": ["N 0.843 -0.051 1.550", "Si 0.721 0.660 -0.213", "N 0.526 0.951 -2.100", "O 1.534 2.060 0.091", "Si 1.339 3.652 0.435", "N -0.563 -1.906 -1.016", "Si 0.596 -3.149 -1.354", "F 1.918 -0.407 -0.614", "Cl -2.193 2.677 -2.057", "O -0.782 -2.420 2.196", "O -2.695 -0.580 1.521", "O -0.909 0.884 0.056", "H 0.414 0.583 2.232", "H 1.819 -0.177 1.836", "H 1.402 1.270 -2.525", "H -0.210 1.650 -2.317", "H 1.089 4.418 -0.811", "H 2.587 4.140 1.068", "H 0.201 3.850 1.366", "H -1.197 -1.643 -1.772", "H 1.467 -3.318 -0.168", "H 1.394 -2.735 -2.533", "H 0.005 -4.483 -1.666", "H -1.417 1.414 -0.613", "H 0.372 -0.966 1.684", "H -1.109 -2.016 -0.163", "H 0.258 0.090 -2.588", "H -0.735 -2.606 3.146", "H -1.558 -1.819 2.086", "H -3.043 -0.018 2.229", "H -2.072 -0.004 1.014"], "the products' complex": ["N 1.685 0.225 1.826", "Si 1.362 -0.127 -0.028", "N 1.168 -0.617 -1.907", "O 1.898 1.352 -0.450", "Si 1.833 2.926 -0.902", "N -2.071 -1.495 -1.334", "Si -2.186 -3.212 -0.998", "F 2.488 -1.311 0.059", "Cl -0.215 2.451 3.321", "O -1.521 -0.442 2.816", "O -1.508 2.224 0.433", "O -0.212 -0.440 0.298", "H 1.107 0.999 2.211", "H 2.663 0.481 1.996", "H 2.050 -0.485 -2.413", "H 0.468 -0.046 -2.394", "H 0.810 3.109 -1.959", "H 3.165 3.302 -1.431", "H 1.506 3.777 0.265", "H -1.856 -1.261 -2.308", "H -3.257 -3.904 -1.759", "H -2.451 -3.358 0.452", "H -0.879 -3.814 -1.349", "H -0.867 -0.825 -0.378", "H 1.493 -0.591 2.417", "H -2.894 -0.948 -1.067", "H 0.898 -1.597 -2.048", "H -1.111 -0.540 1.932", "H -1.208 0.442 3.102", "H -1.139 2.417 1.323", "H -1.219 1.308 0.276"], "saddle 5": ["N 0.925 -0.019 -0.843", "Si 0.446 0.585 0.684", "N -1.269 0.056 1.114", "O 0.177 2.183 0.422", "Si -0.236 3.435 -0.554", "N 1.405 0.605 2.082", "Si 1.941 2.015 2.940", "F 0.598 -1.785 1.133", "Cl -3.242 -1.715 -0.726", "O 0.298 -3.131 -2.652", "O -1.022 -0.746 -2.793", "O -0.647 -3.263 -0.214", "H 1.376 -0.932 -0.864", "H 1.458 0.639 -1.414", "H -1.835 0.861 1.408", "H -1.257 -0.607 1.898", "H -1.704 3.447 -0.763", "H 0.446 3.302 -1.865", "H 0.186 4.692 0.105", "H 1.698 -0.299 2.449", "H 0.806 2.818 3.462", "H 2.770 2.909 2.093", "H 2.760 1.540 4.082", "H -0.027 -2.547 0.443", "H -1.811 -0.421 0.359", "H -0.191 -2.295 -2.873", "H -0.053 -3.808 -3.250", "H -1.814 -1.002 -2.270", "H -0.402 -0.392 -2.108", "H -0.238 -3.289 -1.141", "H -1.542 -2.838 -0.344"], "intermediate 4": ["N -2.817 -0.796 0.603", "Si -1.220 -0.236 0.377", "N -1.919 1.606 0.119", "O -0.510 -0.141 -1.116", "Si -0.603 -0.045 -2.738", "N -0.159 0.354 1.666", "Si 0.513 -0.715 2.884", "F -0.591 -1.843 0.622", "Cl 0.457 3.534 -1.177", "O 3.009 -0.240 -1.125", "O 1.611 -2.518 -0.833", "O 1.911 1.482 0.358", "H -3.647 -0.214 0.603", "H -3.017 -1.766 0.827", "H -2.341 2.016 0.959", "H -2.646 1.632 -0.603", "H -1.590 0.984 -3.154", "H -1.022 -1.352 -3.309", "H 0.731 0.306 -3.280", "H -0.451 1.243 2.081", "H 1.639 -1.501 2.331", "H 1.035 0.161 3.964", "H -0.485 -1.637 3.480", "H 0.808 -2.303 -0.311", "H -1.182 2.258 -0.204", "H 2.357 0.781 -0.279", "H 2.927 0.010 -2.059", "H 2.505 -1.096 -1.033", "H 2.088 -3.177 -0.306", "H 1.148 1.009 0.864", "H 1.463 2.204 -0.211"], "saddle 6": ["N 0.176 -1.459 1.821", "Si 0.461 0.118 0.671", "N -0.997 0.815 1.337", "O 1.909 0.361 1.435", "Si 3.340 1.158 1.404", "N 0.470 -0.918 -0.755", "Si 1.560 -0.608 -2.092", "F 0.661 1.492 -0.382", "Cl -2.609 -3.175 1.308", "O -3.186 -0.404 0.201", "O -1.354 2.155 -2.163", "O -2.033 -0.387 -1.926", "H 0.159 -1.202 2.813", "H -0.703 -1.983 1.637", "H -1.121 1.813 1.169", "H -1.203 0.623 2.318", "H 4.403 0.252 0.902", "H 3.674 1.569 2.789", "H 3.287 2.363 0.540", "H 0.385 -1.919 -0.571", "H 2.867 -0.064 -1.644", "H 0.970 0.338 -3.068", "H 1.792 -1.908 -2.770", "H -1.134 -0.676 -1.582", "H -0.615 2.075 -1.524", "H -2.448 0.098 0.680", "H 0.944 -2.129 1.721", "H -1.895 0.594 -2.116", "H -3.103 -1.336 0.556", "H -1.981 2.769 -1.751", "H -2.674 -0.424 -0.958"]}, "run_times": ["search by a learned potential (OrbMol-v2) plus a model of solvation (31 atoms): 760 s on 32 vCPUs (AMD EPYC).", "convergence of saddles, with the descents to their ends, by B3LYP-D4 in C-PCM water, in PySCF, 14 runs (31 atoms): 363 to 1,149 s each on 16 vCPUs (AMD EPYC).", "relaxation of the lowest candidates by B3LYP-D4 in C-PCM water, in PySCF, 8 runs (31 atoms): 53 to 789 s each on 16 vCPUs (AMD EPYC, Intel Xeon).", "vibrations by B3LYP-D4 in C-PCM water, in PySCF, 12 runs (31 atoms): 708 to 1,531 s each on 32 vCPUs (AMD EPYC, Intel Xeon).", "def2-TZVPD single points in PySCF, in four functionals in SMD water, and in ωB97M-V also in C-PCM and a vacuum, 18 runs (31 atoms): 667 to 1,294 s each on 8 vCPUs (AMD EPYC, Intel Xeon).", "search by a learned potential (OrbMol-v2) plus a model of solvation, 3 runs (13 to 18 atoms): 86 to 255 s each on 16 vCPUs (AMD EPYC, Intel Xeon).", "relaxation of the lowest candidates by B3LYP-D4 in C-PCM water, in PySCF (18 atoms): 219 s on 8 vCPUs (AMD EPYC).", "vibrations by B3LYP-D4 in C-PCM water, in PySCF (18 atoms): 297 s on 16 vCPUs (AMD EPYC).", "relaxation of the lowest candidates by B3LYP-D4 in C-PCM water, in PySCF, 4 runs (2 to 13 atoms): 12 to 258 s each on 4 vCPUs (AMD EPYC).", "vibrations by B3LYP-D4 in C-PCM water, in PySCF, 4 runs (2 to 13 atoms): 7 to 357 s each on 4 vCPUs (AMD EPYC).", "search by a learned potential (OrbMol-v2) plus a model of solvation, 2 runs (2 to 7 atoms): 11 to 22 s each on 4 vCPUs (AMD EPYC).", "def2-TZVPD single points in PySCF, in four functionals in SMD water, and in ωB97M-V also in C-PCM and a vacuum, 5 runs (2 to 18 atoms): 11 to 250 s each on 4 vCPUs (AMD EPYC, Intel Xeon)."]}